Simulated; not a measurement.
{"formula": "La2ScSb2", "space_group": "P4/mbm", "property": "Mössbauer parameters", "of": {"nucleus": "121Sb"}, "method": {"name": "r²SCAN+rVV10", "program": "dft", "known_error": "In our tests its isomer shifts missed 16 measured ones by 0.5 mm/s on average, and its quadrupole couplings missed 83 measured ones of various elements, three of them Sb's, by 10% in the median."}, "notes": ["The parameters are for atoms at rest. Velocities are for the γ ray of 37.13 keV. The coupling is eQVzz, for the ground level's tabulated quadrupole moment Q of −543 mb (Stone, IAEA, INDC(NDS)-0833, 2021).", "The hyperfine field rests on the calculated magnetic order, leaves out its orbital and dipolar parts, and isn't given as a value. At Sb in Pd₂MnSb it was 15% too large (Phys. Rev. C 13, OSTI 7362589).", "The isomer shift is against InSb, from the density at the nucleus by a straight line that is fitted to the measured shifts of 16 sites. In our tests that line put InSb itself at +0.47 mm/s, and not at zero. How well it ranks similar crystals hasn't been tested.", "Spin–orbit coupling is left out, which can move the gradients at and beside Sb. In our tests it moved some heavy elements' by next to nothing, and Bi's in Bi₂Se₃ by over half.", "The gradients are those of the magnetic state, whose order, uneven filling of the orbitals or slight distortion can give a site a gradient or an asymmetry that the structure's symmetry forbids."], "caution": "The crystal's structure or ground state is in some doubt; see the notes after the results.", "values": {"sites": {"Sb": {"isomer_shift_mm_per_s": 1.33, "quadrupole_coupling_mm_per_s": 1.95, "Vzz_1e21_V_per_m2": -4.44, "asymmetry": 0.51, "Vzz_axis": "along c", "contact_hyperfine_field_T": null}}}, "structure": {"cell": {"a": 8.184, "c": 4.484}, "sites": [["La", "4g", 0.1532, 0.6532, 0], ["Sc", "2b", 0, 0, 0.5], ["Sb", "4h", 0.3448, 0.8448, 0.5]], "relaxed_in": "r²SCAN+rVV10", "starting_structure": "a calculated one from the Alexandria database"}, "ground_state": {"method": "r²SCAN+rVV10", "program": "dft", "energy_above_hull_meV_per_atom": 86, "magnetic_order": "ferromagnetic"}, "notes_on_the_results": {"notes": ["At Sb the calculation gives a contact hyperfine field of −3.3 T, counted as positive along the crystal's net spin moment.", "By Löwdin's projections, Sb's valence shell holds 1.52 s and 3.83 p electrons, of which the p orbital along the axis of Vzz holds 1.28 electrons, and the two across it 1.28 each on average. These counts move charge from anions to cations, so they compare only between sites with like neighbours, and to about 0.03 electron. In our tests an imbalance of under 0.2 electron followed the gradient poorly. In a few test crystals an s electron was worth about −19 mm/s of shift, and a p electron +1.", "The remaining notes are on the crystal's structure and ground state.", "DFT often gives a metal weak moments that the real one lacks, so this one's may not be real."]}, "run_times": {"this_property": ["r²SCAN+rVV10 single point with electric field gradients, 2 runs (10 atoms, spin-polarised): 91 s (648 k-points) and 2.5 min (1,274 k-points) on 16 vCPUs (Intel Xeon).", "r²SCAN+rVV10 single point (10 atoms, 432 k-points, spin-polarised): 53 s on 16 vCPUs (Intel Xeon).", "Together these used 78 vCPU-minutes."]}}